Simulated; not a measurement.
{"property": "binding of a point defect to a dislocation", "host": "AlAs", "host_structure": "zinc-blende", "dislocation": "90° Shockley partial", "burgers_vector": "1/6⟨112⟩, 2.32 Å long", "line": "⟨110⟩", "glide_plane": "{111}", "core": "Al core", "form": "glide set, with the double-period reconstruction", "defect": "interstitial Cu", "series": ["Interstitials at the 90° Shockley partial (Al core; double period) in AlAs, by defect", "Interstitial Cu at the dislocations of AlAs, by dislocation"], "definition": "The defect's energy in the perfect crystal less that at its best place found at the core, each over the same cell without it, so that a positive value means attraction. The defect is defined by the atoms added and removed, and may take any shape. The main value has the Fermi level at the middle of each method's own gap, and on each side the charge that HSE06 makes stable there, among those found. The cores' own bands keep their filling.", "cell": "A periodic cell of 576 atoms, 16.1 Å long along the line, has two straight dislocations of opposite sign, joined by a ribbon of intrinsic stacking fault. Each lies 20 Å from the nearest other, and the cell was strained to cancel its mean stress, except along the line. The two cores are chemically unlike, and can carry opposite charges, which shifts each one's electrostatic potential. One dislocation takes the defect.", "method": "Plane-wave PAW DFT in our DFT code, at 0 K, with no vibrations or spin–orbit coupling. Every run has a cutoff of 330 eV (the middle of its fade, and below the program's default for many elements), with our DFT code's larger frozen core for As, and Gaussian smearing of 0.01 eV. r²SCAN relaxed the structures, at its own lattice. The values in HSE06 and a dielectric-dependent r²SCAN hybrid (12.1% exact exchange, which is 1/ε∞ in r²SCAN) are single points on those. Each supercell's energy follows our DFT code's search for lower electronic states, magnetic ones included. The reference is a perfect supercell of 576 atoms with the same length along the line. Forces are under 0.02 eV/Å, at the k-point (¼, ¼, ¼). Charged cells have Kumagai and Oba's correction, with r²SCAN's static permittivity (a mean of 10.3), and the two cells are aligned by the potential at the atoms farthest from the cores. A charge counts only where our own test finds its carriers bound to the defect, and not spread through the cell or along a core. A carrier that only a hybrid's own relaxation would trap is missed.", "search": "At the core the learned potential PET-MAD made 96 relaxations, from unlike hollows and other places and from random leaps. At each charge of the main search another learned potential relaxed 76 starts. In 176 more in all, the interstitial had changed places with a near atom. DFT relaxed 17 structures: the lowest of those, and at other charges its own lowest and some with a bond opened. The perfect crystal was searched likewise, with 15 in DFT.", "known_errors": "This kind of calculation missed its small check against measurements. In Si, r²SCAN binds neutral O 44% and neutral B 90% more strongly than measured, and neutral Au 53% more weakly, though measurements average over sites. A weaker check of sites, mostly against images of nitride alloys, passed with 9 of 10: in eight cases in GaN, AlN and diamond (four from one experiment) r²SCAN puts the solute on the observed side of the core, as its size alone would, and in GaN it picks the dislocation that gathers more Al, but not the one that gathers more Mg. Binding energies in other hosts, and the charge levels, are unchecked. In 15 repeats, a cell with 1.8 times the atoms changed r²SCAN's binding by 0.025 eV (3%) on average, and by up to 0.08 eV (20%) for a charged dopant in GaAs. In 5, a longer line changed it by 0.016 eV (1%) on average. In 29 random cases, two searches from different seeds, one twice as wide and neither with exchanges of atoms, gave main values within 0.05 eV in 25. For a vacancy and an interstitial in SiC they differed by 0.6 and 0.7 eV (19 and 66%). In 6 cases the energy at some charge differed by over 0.1 eV, so the other charges and the levels are less sure. On 67 bindings in 14 semiconductors, r²SCAN in VASP differed by 0.024 eV (2%) on average, and at most by 0.18 eV (43%), for Cu in InP. That leaves out five in which VASP ended in another spin state, and those in which it gave no value. In 58 tests of r²SCAN, PBEsol and RPBE on small cells, these settings gave forces within 0.5% of those at 600 eV with the default cores.", "doubts": ["A charged defect's binding here includes the electrostatic potential of a charged line, which depends on the distance to the other core, and in a real crystal on its screening."], "charge": {"at_the_core": 1, "in_the_perfect_crystal": 1}, "binding_energy_eV": {"r²SCAN": 1.04, "HSE06": 0.92, "dielectric-dependent r²SCAN hybrid": 1.02}, "agreement": "All find attraction. They span 0.12 eV, or 12% of their mean size.", "by_charge": {"+3": {"r²SCAN at the core": "4 Al + 2 As at 2.38–2.95 Å, 0.0 μB, but not stable while the clean core is neutral, so the core itself may hold these carriers", "r²SCAN in the perfect crystal": "leaves holes in a band"}, "+2": {"r²SCAN at the core": "2 As + 4 Al at 2.39–2.94 Å, 1.0 μB, but not stable while the clean core is neutral, so the core itself may hold these carriers", "r²SCAN in the perfect crystal": "not calculated"}, "+1": {"r²SCAN at the core": "2 As + 4 Al at 2.39–2.93 Å, 0.0 μB", "r²SCAN in the perfect crystal": "4 As + 6 Al at 2.49–2.89 Å, 0.0 μB", "binding_eV": {"r²SCAN": 1.04, "HSE06": 0.92}}, "0": {"r²SCAN at the core": "changes the other dislocation's bonds, probably by passing carriers to it", "r²SCAN in the perfect crystal": "4 Al + 3 As at 2.44–2.98 Å, 1.0 μB"}, "−1": {"r²SCAN at the core": "changes the other dislocation's bonds, probably by passing carriers to it", "r²SCAN in the perfect crystal": "4 Al + 3 As at 2.42–2.61 Å, 0.0 μB"}, "−3": {"r²SCAN at the core": "not calculated", "r²SCAN in the perfect crystal": "leaves electrons in a band"}}, "charge_levels": {"about": "Transitions between the charges that count, in eV above the perfect crystal's valence edge, so with no shallow, hydrogen-like ones. HSE06 has only the charges that r²SCAN makes stable in or near its gap, at the core or in the crystal. The core's are given only within the window in which the clean core stays neutral, as judged by the clean array's bands and by opening a bond to trap two carriers. Here it's narrowed by a deeper trap, which separate runs found by relaxing a guest's charged form without the guest.", "r²SCAN": {"crystal's_gap": 1.81, "in_the_perfect_crystal": {"+1/−1": 1.8}, "window": [0.81, 1.29], "at_the_core": "none found", "binding_eV_with_the_Fermi_level_at_the_window's_ends": [1.04, 1.04]}, "HSE06": {"crystal's_gap": 2.09, "in_the_perfect_crystal": "none found", "window": [0.97, 1.68], "at_the_core": "none found", "binding_eV_with_the_Fermi_level_at_the_window's_ends": [0.92, 0.92]}}, "by_place": {"about": "r²SCAN's binding at each unlike place that it relaxed, with the charge +1 there and in the perfect crystal.", "columns": ["x from the core's middle (Å)", "y", "the clean site's volume (% over the crystal's)", "nearest atoms", "binding (eV)"], "rows": [[-1.0, 1.0, 0.8, "2 As + 4 Al at 2.39–2.93 Å", 1.04], [0.8, 1.0, 1.3, "2 As + 3 Al at 2.38–2.50 Å", 1.02], [-1.5, -1.1, 4.2, "3 Al + 2 As at 2.42–2.48 Å", 0.8], [-1.6, -1.1, 1.8, "3 Al + 2 As at 2.40–2.50 Å", 0.57], [-0.1, -7.8, 3.2, "4 As + 6 Al at 2.50–3.03 Å", 0.07]]}, "structures_in_r²SCAN": {"about": "Of the main states. Atoms are given in Å from the guest, with z along the line, and at the core y normal to {111}. The crystal's nearest neighbours are 2.46 Å apart. An interstitial's clean site is the six nearest atoms of the clean cell. A Löwdin charge depends on its basis, and suits only a comparison of the two places.", "clean_core": {"period_ang": 8.03, "in_8.03_ang_of_line": {"rings_of_3_4_5_or_7_atoms": {"5": 4, "7": 8}, "atoms_without_their_four_usual_neighbours": {"Al bonded to 1 Al and 3 As": 4}}, "shortest_and_longest_bonds_ang": {"Al–As": [2.4, 2.6], "Al–Al": [2.57, 2.58]}, "least_and_greatest_bond_angle_deg": [92, 136]}, "at_the_core": {"ang_from_the_core's_middle": 1.4, "side": "the extra half-plane's (compressed)", "clean_site's_Voronoi_volume_percent_over_the_crystal's": 0.8, "electron's_potential_energy_at_the_clean_site_over_the_far_atoms'_eV": 0.76, "nearest_atoms": "2 As + 4 Al at 2.39–2.93 Å", "host_atoms_that_moved_over_0.3_bonds": 0, "Lowdin_charge_e": 0.76, "moment_added_to_the_cell_muB": 0.0, "charge_correction_eV": 0.07, "atoms": ["Cu 0.00 0.00 0.00", "As 1.78 -1.49 0.56", "Al 0.38 -0.39 2.34", "Al -2.18 -0.29 0.98", "As 0.78 1.93 -1.25", "Al 1.59 -0.45 -1.91", "Al -0.34 2.80 0.81", "As -2.66 2.10 0.85", "As 0.83 1.98 2.80", "As -3.18 -1.35 -1.05", "As 0.06 -1.42 -3.55", "Al -2.23 -0.59 -3.16", "Al 1.04 -3.84 0.77", "Al 4.04 -0.59 0.87", "Al -0.32 2.76 -3.28", "Al 3.10 2.77 -1.17"]}, "in_the_perfect_crystal": {"nearest_atoms": "4 As + 6 Al at 2.49–2.89 Å", "host_atoms_that_moved_over_0.3_bonds": 0, "Lowdin_charge_e": 0.83, "moment_added_to_the_cell_muB": 0.0, "charge_correction_eV": 0.07, "atoms": ["Cu 0.00 0.00 0.00", "As 0.00 -2.49 0.00", "As -1.18 0.83 -2.04", "As 2.35 0.83 0.00", "As -1.18 0.83 2.04", "Al 2.36 -1.66 0.00", "Al -1.18 -1.66 2.04", "Al 1.18 1.67 2.04", "Al -1.18 -1.67 -2.04", "Al 1.18 1.67 -2.04", "Al -2.36 1.67 0.00"]}}, "run_times": ["r²SCAN relaxation of the host alone in the dipole's cell, with a search for lower electronic states, in our DFT code (576 atoms): 30 s on one H100.", "a search of a defect's sites and shapes, with the learned potential PET-MAD, 2 runs (576 atoms): 269 to 594 s each on 16 vCPUs (AMD EPYC).", "r²SCAN relaxation of the defect in the dipole's cell, with a search for lower electronic states, in our DFT code, 17 runs (577 atoms): 48 to 132 s each on one H100.", "relaxations with a learned potential, and not DFT, 15 runs (577 atoms): 5 to 23 s each on one shared H100.", "r²SCAN relaxation of the host after the guest has left, in the dipole's cell, with a search for lower electronic states, in our DFT code (576 atoms): 49 s on one H100.", "HSE06 single point of the defect in the dipole's cell, with a search for lower electronic states, in our DFT code, 3 runs (577 atoms): 63 to 72 s each on one H100.", "HSE06 single point of the host alone in the dipole's cell, with a search for lower electronic states, in our DFT code (576 atoms): 49 s on one H100.", "r²SCAN relaxation of carriers that the clean core traps, in the dipole's cell, with a search for lower electronic states, in our DFT code, 2 runs (576 atoms): 29 to 52 s each on one H100.", "HSE06 single point of carriers that the clean core traps, in the dipole's cell, with a search for lower electronic states, in our DFT code (576 atoms): 49 s on one H100.", "dielectric-dependent r²SCAN hybrid single point of the defect in the dipole's cell, with a search for lower electronic states, in our DFT code (577 atoms): 85 s on one H100.", "dielectric-dependent r²SCAN hybrid single point of the host alone in the dipole's cell, with a search for lower electronic states, in our DFT code (576 atoms): 77 s on one H100.", "r²SCAN relaxation of the host alone in the perfect supercell, with a search for lower electronic states, in our DFT code (576 atoms): 24 s on one H100.", "r²SCAN relaxation of the defect in the perfect supercell, with a search for lower electronic states, in our DFT code, 15 runs (577 atoms): 38 to 73 s each on one H100.", "HSE06 single point of the defect in the perfect supercell, with a search for lower electronic states, in our DFT code, 2 runs (577 atoms): 61 to 78 s each on one H100.", "HSE06 single point of the host alone in the perfect supercell, with a search for lower electronic states, in our DFT code (576 atoms): 50 s on one H100.", "dielectric-dependent r²SCAN hybrid single point of the defect in the perfect supercell, with a search for lower electronic states, in our DFT code (577 atoms): 76 s on one H100.", "dielectric-dependent r²SCAN hybrid single point of the host alone in the perfect supercell, with a search for lower electronic states, in our DFT code (576 atoms): 72 s on one H100."]}